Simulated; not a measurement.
{"formula": "LaMgCo2Ge2", "space_group": "P4mm", "property": "optical response and colour of a metal", "method": {"name": "r²SCAN", "program": "dft", "known_error": "In our tests on 21 metals, its reflectance near 633 nm missed the measured one by 4 percentage points in the median, but by 19 to 28 in copper, TiN and AuAl₂, and in an earlier test by 38 in VN."}, "notes": ["The spectrum is that of independent particles, without local fields or spin–orbit coupling. The free electrons' damping isn't calculated, but taken as 0.1 eV. The transitions between bands are smeared by 0.1 eV, and their lifetimes, which would smooth peaks and dips, are left out.", "A reflectance is a flat surface's at normal incidence, and the colour is that of its mirror reflection in daylight. They and ε are means over polarisations. The film is free-standing and has that mean ε, and the sunlight is AM1.5G. The sphere is far smaller than the wavelength, and a value for a range is a mean over photon energy.", "These are the figures of the magnetic order that is given, and can change much with that order. The plasma energy and colour can be far off if the moments are false. r²SCAN misplaces the f levels of La, so the transitions from or to them are unreliable.", "The lowest plasmon is taken as the first energy at which ε₁ rises through zero with an ε₂ under 2, or under 5 if that zero is sharp. The strongest peak of energy loss can lie far higher. Over 8 eV ε₁ often grazes zero, so the plasmon can be many eV wide, and another zero could have counted. Its energy hasn't been tested against measurement.", "The remaining notes are on the crystal's structure and ground state.", "r²SCAN puts the magnetic metals Cr, Fe and Co too low in energy beside many of their compounds, so one that has been made can seem unstable, most of all where that element is among its competing phases.", "r²SCAN can give a metal moments that are too large, or that the real one lacks, and can choose the wrong order."], "structure": {"cell": {"a": 4.171, "c": 6.401}, "sites": [["La", "1a", 0, 0, 0], ["Mg", "1b", 0.5, 0.5, 0.3741], ["Co", "2c", 0.5, 0, 0.651], ["Ge", "1a", 0, 0, 0.4817], ["Ge", "1b", 0.5, 0.5, 0.8409]], "relaxed_in": "r²SCAN", "starting_structure": "a calculated one from the Open Quantum Materials Database"}, "values": {"unscreened_plasma_energy_of_free_electrons_eV": 3.07, "least_unscreened_plasma_energy_over_polarisations_eV": 2.01, "polarisation_of_plasmon_and_onset": "across c", "lowest_plasmon_eV": 14.66, "interband_onset_eV": null, "reflectance_percent": {"450 nm": 42, "550 nm": 44, "633 nm": 47, "650 nm": 47}, "permittivity_at_633_nm": {"ε1": 4.6, "ε2": 17}, "interband_ε2": {"0.5 eV": 30, "0.75 eV": 32, "1 eV": 21, "1.25 eV": 16, "1.5 eV": 14, "2 eV": 16, "3 eV": 13, "5 eV": 8.8}, "colour_CIELAB": {"L*": 73, "a*": 2, "b*": 3, "C*": 3}, "sunlight_absorbed_by_an_opaque_piece_percent": 52, "daylight_through_a_10_nm_film_percent": 30, "width_of_hyperbolic_range_eV": 0.0, "absorption_of_a_small_sphere_in_water_um2_per_um3": {"400 to 700 nm": 15, "700 to 1350 nm": 6.9}, "mean_interband_ε2_from_800_to_2500_nm": 22}, "ground_state": {"method": "r²SCAN", "program": "dft", "energy_above_hull_meV_per_atom": 100, "magnetic_order": "ferromagnetic"}, "notes_on_the_results": {"notes": ["The free electrons' plasma energy is 3.07 eV (3.5 across c and 2.0 along c). The plasmon is given for light polarised across c, where the crystal conducts best. That polarisation's ε₁ first rises through zero at 1.10 eV, but with an ε₂ of 16 that is too damped to count as a plasmon. The lowest zero that is sharp, or has little loss, is the plasmon at 14.66 eV.", "For light polarised across c, the ε₂ of the transitions between bands is already over 1 at 0.3 eV, the lowest energy that is looked at, so no onset is given. A clear window, in which it stays under 1 just above the plasmon, is looked for only where the plasmon lies under 5 eV.", "The absorption of a small sphere of it in water has no strong, clear peak between 0.5 and 5 eV, but rises to 59 μm² per μm³ by 5 eV. The sphere's plasmon needs ε₁ near −3.5 and a small ε₂.", "From 0.31 eV to 1.09 eV, ε₁ is negative for one polarisation and positive for another, and that is the widest of several such stretches. But to count as hyperbolic it has to be larger in size than ε₂ in both, and no such range is 0.05 eV wide. Within that stretch it comes nearest at 0.56 eV, where ε is −23 + 32i across c and 22 + 33i along c."]}, "run_times": {"this_property": ["r²SCAN single point with independent-particle optics (6 atoms, 800 k-points, 400-point k-mesh for the optics, 99 bands, k·p interpolation between the k-points, spin-polarised): 3.8 min on 4 vCPUs (AMD EPYC)."]}}